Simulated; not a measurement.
{"formula": "BaTiIr", "space_group": "P4/nmm", "property": "Mössbauer parameters", "of": {"nucleus": "193Ir"}, "method": {"name": "r²SCAN", "program": "dft", "known_error": "These runs use's own PAW data, which differ from the ground state's."}, "notes": ["Spin–orbit coupling is left out, which can move the gradients at and beside Ir. In our tests it moved some heavy elements' by next to nothing, and Bi's in Bi₂Se₃ by over half."], "caution": "The crystal's structure or ground state is in some doubt; see the notes after the results.", "structure": {"origin_choice": 2, "cell": {"a": 4.313, "c": 9.689}, "sites": [["Ba", "2c", 0.25, 0.25, 0.3036], ["Ti", "2a", 0.75, 0.25, 0], ["Ir", "2c", 0.25, 0.25, 0.8657]], "relaxed_in": "r²SCAN", "starting_structure": "a guess, made by putting other elements into a known structure and scaling its cell"}, "values": {"sites": {"Ir": {"isomer_shift_mm_per_s": 3.1, "quadrupole_splitting_mm_per_s": 0.32, "Vzz_1e21_V_per_m2": 2.09, "asymmetry": 0, "Vzz_axis": "along c"}}}, "ground_state": {"method": "r²SCAN", "program": "dft", "energy_above_hull_meV_per_atom": null, "magnetic_order": "none"}, "notes_on_the_results": {"notes": ["The parameters are for atoms at rest. Velocities are for the γ ray of 73 keV. The splitting has the sign of eQVzz, for the ground level's tabulated quadrupole moment Q of +751 mb (Stone, IAEA, INDC(NDS)-0833, 2021).", "By Löwdin's projections in the DFT code, Ir's d orbitals hold 8.13 electrons, and dxy + dx²−y² − (dxz + dyz)/2 − dz² is −0.04, with z along the axis of Vzz. These counts move charge from anions to cations, so they compare only between sites with like neighbours, and to about 0.03 electron. A positive imbalance makes Vzz more positive, but uneven p orbitals, which aren't counted, often outweigh it.", "The isomer shift is against Ir metal, from the density at the nucleus by a straight line that is fitted to the measured shifts of 7 sites. So few sites make the known error itself unsure, and five of them are complex ions, which we calculated in salts of our own choice.", "The remaining notes are on the crystal's structure and ground state.", "The crystal's relaxation moved far from the starting structure.", "Spin–orbit coupling takes the ground state's density of states at the Fermi level from 0.91 to 1.26 per eV per atom. So large a change may come from a sharp peak, and is then unreliable.", "We don't give the energy above the hull, which is in doubt."]}, "run_times": {"this_property": ["r²SCAN single point with electric field gradients (6 atoms, 2,250 k-points): 1.9 min on 4 vCPUs (Intel Xeon).", "r²SCAN single point with electric field gradients on a coarser k-mesh as a check (6 atoms, 1,024 k-points): 22 s on 4 vCPUs (Intel Xeon).", "r²SCAN single point (6 atoms, 486 k-points): 16 s on 4 vCPUs (Intel Xeon).", "Together these used 9.9 vCPU-minutes."]}}